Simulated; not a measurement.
{"formula": "Yb2FeC4", "space_group": "Ibam", "property": "altermagnetism and spin splitting", "method": {"name": "r²SCAN", "program": "dft", "known_error": "Its classing of a given order agreed with a second analysis for all 137 antiferromagnets in our tests, so it is as sure as the calculated order and structure."}, "notes": ["In the calculated order, spins are opposed in half of the Fe–Fe pairs at 2.49 Å. The real crystal's pattern can be another.", "The values leave out spin–orbit coupling.", "The remaining notes are on the crystal's structure and ground state.", "r²SCAN binds trivalent Yb too weakly, by about 0.6 eV for each Yb atom beyond its usual error, and divalent YbCl₂ by 0.4, in our tests against measurement. It also puts Yb's filled 4f levels too high, which narrows the gap of a compound of divalent Yb or closes it. r²SCAN puts the magnetic metals Cr, Fe and Co too low in energy beside many of their compounds, so one that has been made can seem unstable, most of all where that element is among its competing phases.", "r²SCAN can give a metal moments that are too large, or that the real one lacks, and can choose the wrong order."], "caution": "The crystal's structure or ground state is in some doubt; see the notes after the results.", "structure": {"cell": {"a": 7.568, "b": 9.581, "c": 4.97}, "sites": [["Yb", "8j", 0.1589, 0.3561, 0], ["Fe", "4a", 0, 0, 0.25], ["C", "8j", 0.1544, 0.6282, 0], ["C", "8j", 0.1789, 0.0853, 0]], "relaxed_in": "r²SCAN", "starting_structure": "a calculated one from the Materials Project"}, "values": {"is_altermagnet": false, "largest_spin_moment_within_a_sphere_μB": 2.19}, "ground_state": {"method": "r²SCAN", "program": "dft", "energy_above_hull_meV_per_atom": 26, "magnetic_order": "antiferromagnetic"}, "notes_on_the_results": {"notes": ["It isn't an altermagnet, since a translation takes one spin's atoms to the other's, which makes the two spins' bands the same at every k-point. None of the orders that were searched is one.", "The remaining notes are on the crystal's structure and ground state.", "In its magnetic order, a distortion shifts atoms by up to 0.02 Å, which is averaged out in the structure that is given.", "Spin–orbit coupling takes the ground state's density of states at the Fermi level from 0.74 to 1.03 per eV per atom. So large a change may come from a sharp peak, and is then unreliable."]}}